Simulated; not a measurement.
{"formula": "Ca13Al14", "space_group": "C2/m", "property": "relaxed structure and formation energy", "method": {"name": "r²SCAN", "program": "dft", "known_error": "On alloys and other crystals with few anions or none in our tests, it missed measured formation enthalpies by 0.05 eV per atom and volumes by 1.5% on average."}, "notes": ["A learned potential took the relaxation's first steps, and DFT finished it. No distortion of lower symmetry was looked for, except any that an order of spins or orbitals brings, so the crystal may be unstable against one.", "The hull is built from a list of measured and predicted phases of these elements, in the same method. Most of those were relaxed by a learned potential and then loosely by DFT, which in a few left the potential's cell as it was.", "The states at the Fermi level are averaged over about 0.1 eV.", "A label such as Ca1 counts that element's sites, in the structure's order.", "The formation energy is relative to fcc Ca and fcc Al.", "Our list of phases has no other structure of this formula, so none was compared."], "structure": {"cell": {"a": 15.456, "b": 9.811, "c": 9.684, "beta": 108.32}, "sites": [["Ca", "2a", 0, 0, 0], ["Ca", "4i", 0.1958, 0, 0.5842], ["Ca", "4i", 0.4962, 0, 0.297], ["Ca", "8j", 0.1381, 0.2183, 0.2735], ["Ca", "8j", 0.1462, 0.2026, 0.8663], ["Al", "4g", 0, 0.355, 0], ["Al", "4h", 0, 0.2255, 0.5], ["Al", "4i", 0.0018, 0, 0.6566], ["Al", "4i", 0.2596, 0, 0.1566], ["Al", "4i", 0.3405, 0, 0.9328], ["Al", "8j", 0.1579, 0.3657, 0.5832]], "relaxed_in": "r²SCAN", "before_relaxation": {"source": "a calculated one from the Materials Project", "space_group": "C2/m", "cell": {"a": 15.455, "b": 9.822, "c": 9.691, "beta": 108.25}, "sites": [["Ca", "2a", 0, 0, 0], ["Ca", "4i", 0.1956, 0, 0.5839], ["Ca", "4i", 0.4964, 0, 0.2972], ["Ca", "8j", 0.1378, 0.2183, 0.2731], ["Ca", "8j", 0.1465, 0.2026, 0.8663], ["Al", "4g", 0, 0.3555, 0], ["Al", "4h", 0, 0.2252, 0.5], ["Al", "4i", 0.0019, 0, 0.6564], ["Al", "4i", 0.2598, 0, 0.1572], ["Al", "4i", 0.3407, 0, 0.9326], ["Al", "8j", 0.158, 0.3657, 0.5834]]}}, "values": {"formation_energy_eV_per_atom": -0.296, "energy_above_hull_meV_per_atom": 2, "cohesive_energy_eV_per_atom": 3.16, "band_gap_eV": 0.0, "states_at_fermi_level_per_eV_per_atom": 0.5, "unenhanced_sommerfeld_coefficient_mJ_per_K2_per_mol_of_atoms": 1.18, "density_g_per_cm3": 2.14, "volume_Å3_per_atom": 25.82, "magnetic_order": "none", "dimensions_of_bonding": 3, "is_polar": false, "nearest_neighbours_Å": {"Al–Al": 2.63, "Ca–Al": 3.13}, "neighbours": {"Ca1": "6 Al (2 at 3.33, 2 at 3.48 and 2 at 3.82 Å) and 8 Ca at 3.55 Å", "Ca2": "9 Al at 3.21 to 3.64 Å and 6 Ca (2 at 3.57, 2 at 3.65 and 2 at 3.73 Å)", "Ca3": "11 Al at 3.23 to 3.85 Å and 5 Ca (2 at 3.58, 2 at 3.70 and 1 at 3.90 Å)", "Ca4": "7 Al at 3.13 to 3.51 Å and 6 Ca at 3.55 to 4.05 Å", "Ca5": "8 Al at 3.19 to 3.56 Å and 7 Ca at 3.55 to 4.05 Å", "Al1": "3 Al (2 at 2.74 and 1 at 2.84 Å) and 7 Ca at 3.13 to 3.48 Å", "Al2": "4 Al (2 at 2.68 and 2 at 2.70 Å) and 8 Ca at 3.32 to 3.63 Å [icosahedron]", "Al3": "3 Al (2 at 2.68 and 1 at 3.02 Å, the nearest two 111° apart) and 7 Ca at 3.19 to 3.33 Å", "Al4": "3 Al (2 at 2.77 and 1 at 2.82 Å) and 8 Ca at 3.28 to 3.82 Å", "Al5": "3 Al (2 at 2.74 and 1 at 2.82 Å) and 9 Ca at 3.41 to 3.85 Å [icosahedron]", "Al6": "3 Al (1 at 2.63, 1 at 2.70 and 1 at 2.77 Å) and 7 Ca at 3.13 to 3.64 Å"}, "lowest_mixture_of_other_formulas": [{"formula": "Ca4Al5", "space_group": "P6_3/mmc", "share_of_atoms": 0.869, "formation_energy_eV_per_atom": -0.315, "structure_is_by_analogy": true}, {"formula": "Ca8Al3", "space_group": "P-1", "share_of_atoms": 0.131, "formation_energy_eV_per_atom": -0.185, "structure_is_from": "the Materials Project"}], "energy_above_that_mixture_meV_per_atom": 2}, "notes_on_the_results": {"notes": ["The relaxed crystal is itself among the listed phases, one from the Materials Project, and the Materials Project or the COD lists a sample in its space group.", "No moments survive from a start with parallel spins."]}, "run_times": {"relaxation_and_ground_state": ["The learned potential PET-MAD, first guess at the structure, which DFT may not use (27 atoms): 18 s on 4 vCPUs (AMD EPYC).", "r²SCAN single point, 4 runs (27 atoms): from 7 s (48 k-points, light settings) to 28 s (18 k-points, spin-polarised) on 16 vCPUs (AMD EPYC), summing to 76 s.", "r²SCAN relaxation (27 atoms, 60 k-points, 4 steps): 59 s on 16 vCPUs (AMD EPYC).", "r²SCAN single point with band energies (27 atoms, 75 k-points, bands at 116 k-points): 36 s on 16 vCPUs (AMD EPYC).", "Together these used 47 vCPU-minutes."]}}